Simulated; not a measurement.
{"formula": "LiSeH·H2O", "space_group": "C2/m", "property": "orbital make-up of the electronic states", "method": {"name": "r²SCAN+rVV10, with Löwdin's projections of the states", "program": "our DFT code", "known_error": "In our tests on 61 crystals, our DFT code and VASP agreed within 0.05 eV on a centre and 1 point on a share nine times in ten, but another choice of orbitals often changes a share by 10 to 60% of itself, and typically moves a centre by 0.1 eV, or by 0.3 for an early metal's d and 0.7 for a metal's p."}, "notes": ["Our DFT code projects the states on free atoms' orbitals, made orthogonal by Löwdin's method, and our own script averages over energy, so counts and shares are approximate.", "A shell's centre is the mean energy of the middle 80% of its filled states, over all its element's atoms, and its marks are the means around their 10% and 90% points. Its count includes its share of the bonds, so a formally empty shell has one too.", "What a shell has below the lowest energy that is counted, as in the 2s bands of N, O and F, is left out, so its count can be short.", "Energies are from the valence-band top, and states are counted down to −12 eV. A shell may have gaps between its marks, so its centre is a mean and needn't be a level. Weight in a distant band can pull a mark far out, and the centre too.", "The shares of the highest filled and the lowest empty state are means over any states that are degenerate with them. Those within 0.3 eV can differ, since a flatter band nearby can outweigh that state.", "These states are calculated without spin–orbit coupling, which would split Se 4p.", "The remaining notes are on the crystal's structure and ground state.", "The gap in r²SCAN+rVV10 is typically 20 to 30% too narrow, by our tests."], "caution": "Some of these results are doubtful; see the notes after them.", "values": {"filled_shells": {"O 2p": {"electrons_per_atom": 5.0, "centre_eV": -5.37, "lower_mark_eV": -8.4, "upper_mark_eV": -3.2}, "H 1s": {"electrons_per_atom": 0.5, "centre_eV": -6.16, "lower_mark_eV": -9.7, "upper_mark_eV": -2.4}, "Se 4p": {"electrons_per_atom": 4.8, "centre_eV": -1.21, "lower_mark_eV": -4.3, "upper_mark_eV": -0.2}}, "shares_within_0.3_eV_of_the_valence_band_top_percent": {"Se 4p": 92, "O 2p": 5, "H 1s": 2, "the rest": 2}, "shares_within_0.3_eV_of_the_conduction_band_bottom_percent": {"H 1s": 23, "Se 4p": 8, "O 2p": 1, "the rest": 68}, "shares_of_the_highest_filled_state_percent": {"Se 4p": 93, "O 2p": 4, "H 1s": 2, "the rest": 1}, "shares_of_the_lowest_empty_state_percent": {"H 1s": 21, "Se 4p": 5, "the rest": 73}}, "structure": {"cell": {"a": 9.033, "b": 9.227, "c": 3.718, "beta": 103.25}, "sites": [["Li", "4g", 0, 0.1687, 0], ["O", "4h", 0, 0.263, 0.5], ["H", "4i", 0.2906, 0, 0.8236], ["H", "8j", 0.0877, 0.3297, 0.5735], ["Se", "4i", 0.2357, 0, 0.1668]], "relaxed_in": "r²SCAN+rVV10", "starting_structure": "a calculated one, made by putting other elements into a structure from the Materials Project or the Crystallography Open Database and relaxing it with the learned potential PET-OMat"}, "ground_state": {"method": "r²SCAN+rVV10", "program": "our DFT code", "energy_above_hull_meV_per_atom": 0, "magnetic_order": "none"}, "notes_on_the_results": {"notes": ["The rest of the states lies in shells that aren't named, such as most elements' outer s, or in no orbital, as between the atoms. At the conduction-band bottom it is so large that the named shells are a poor description. Most metals' empty p shells aren't projected on, so their neighbours' counts and shares take in part of that weight."]}, "run_times": {"this_property": ["Our DFT code, r²SCAN+rVV10 single point with density of states (12 atoms, 112 k-points, 1,215-point k-mesh for the density of states): 16 s on 16 vCPUs (Intel Xeon)."]}}